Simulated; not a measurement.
{"formula": "NaCr2AmO8", "space_group": "I-4m2", "property": "magnetic ordering temperature, exchange couplings and magnons", "method": {"name": "r²SCAN fit to collinear orders' energies, with a classical Monte Carlo", "program": "The DFT code and UppASD 6.0.2", "known_error": "Our tests had too few crystals with such spins to give its error."}, "notes": ["These values belong to the calculated collinear order, which may well not be the real one, and another order would have others.", "The couplings are from the energies of collinear orders, with the relaxed crystal held. 6 runs were made, in cells of up to 24 atoms. The k-meshes have 54 to 75 points. The order's distortion, which is averaged out of the structure, is left out of these runs too. It lowers the calculated order, so the model can understate that order's stability and its ordering temperature.", "The Curie–Weiss temperature is much rougher than an ordering temperature, and can have the wrong sign where couplings compete.", "With the same couplings, quantum spins S would have mean-field and Curie–Weiss temperatures (S + 1)/S times as large as these classical ones.", "The remaining notes are on the crystal's structure and ground state.", "Nearly all the compounds of Am from which the hull is built are copies of like elements' compounds, so a missing competing phase is likelier than usual.", "A partly filled 5f shell has several states in r²SCAN, and a calculation can end in one that is up to 0.1 eV per atom above the lowest, with another gap and another ranking of the magnetic orders. In our tests against measurement, r²SCAN bound trivalent americium too weakly, by about 0.8 eV for each Am atom, and tetravalent by 0.4. So it can make americium divalent where it really isn't.", "The ground state's moments on americium are the spins alone, without the orbital moments that spin–orbit coupling brings. In trivalent americium, the usual kind, the orbital moment cancels the spin, so americium may really have no moment.", "r²SCAN puts the filled 5f levels of americium too high and the empty ones too low, so the real gap may be much wider than r²SCAN's, as it was by 1.5 to 2 eV in our tests of three dioxides.", "The ground state's two gaps alone don't show whether spin–orbit coupling has inverted the bands.", "With spin–orbit coupling a gap in r²SCAN is usually too narrow, unless the bands are inverted, so it needn't be nearer the real one than the gap without.", "r²SCAN can choose the wrong magnetic order, or give one to a crystal that really has none."], "caution": "Some of these results are doubtful; see the notes after them.", "structure": {"cell": {"a": 7.248, "c": 6.288}, "sites": [["Na", "2a", 0, 0, 0], ["Cr", "2b", 0, 0, 0.5], ["Cr", "2c", 0, 0.5, 0.25], ["Am", "2d", 0, 0.5, 0.75], ["O", "8i", 0.1827, 0, 0.3456], ["O", "8i", 0.3231, 0, 0.9133]], "relaxed_in": "r²SCAN", "starting_structure": "a guess, made by putting other elements into another crystal's structure, with its cell estimated from like compounds, by learned potentials and a fit to DFT's volumes"}, "values": {"curie_temperature_K": null}, "ground_state": {"method": "r²SCAN", "program": "dft", "energy_above_hull_meV_per_atom": 0, "magnetic_order": "ferromagnetic", "kind_of_order_is_decided_in_this_method": false}, "notes_on_the_results": {"notes": ["Because of the f moments of Am, none of the figures below is given as a value.", "They are fitted to E = −Σ J e·e over pairs of unit vectors, so a positive J favours parallel spins. There are 3 couplings, out to 7.2 Å, which take in those of longer bonds. They have as many terms as there are energies, so nothing tests the fit. The spins are Am 6.0 μB, by the orders' net moments. Spin–orbit coupling is left out, and the functional describes the f moments of Am badly, so what follows may be far from the truth.", "The chief couplings in meV, each with the first atom's number of such neighbours: Am–Am +1.56 (8 at 6.01 Å), −1.56 (2 at 6.29 Å), −1.21 (4 at 7.25 Å).", "All of one atom's couplings add up to: Am +4.57 meV.", "Cooled in UppASD, the model ends in another collinear order, 1.7 meV per spin below this order. That gain is 42.4% of the cooled state's energy. In that state the Am–Am pairs at 6.01 Å that are parallel in this order have a mean cosine of 0.00, and the Am–Am pairs at 7.25 Å that are parallel in this order have a mean cosine of −1.00.", "In a classical Monte Carlo (UppASD) the cooled state orders at 19 K, against 31 K in mean field. That state isn't the collinear order that was calculated. The Curie–Weiss temperature is +18 K for these classical spins.", "The remaining notes are on the crystal's structure and ground state.", "A distortion to a lower symmetry strains the crystal by up to 0.4% and shifts atoms by up to 0.02 Å, which is averaged out in the structure that is given."]}, "run_times": {"this_property": ["r²SCAN single point, 4 runs (24 atoms, spin-polarised): from 35 s (75 k-points) to 74 s (63 k-points) on 16 vCPUs (Intel Xeon), summing to 3.8 min.", "r²SCAN single point, 2 runs (24 atoms, 54 k-points, spin-polarised): 1.8 to 3.4 min each on 4 vCPUs (Intel Xeon).", "UppASD, classical Heisenberg Monte Carlo temperature scan with the model's ground state (2 spins and 14 couplings per cell, supercells of some thousands of spins): 34 s on 16 vCPUs (AMD EPYC).", "Together these used 91 vCPU-minutes."]}}